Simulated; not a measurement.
{"formula": "Ba4Ga3Si", "space_group": "Pmm2", "property": "magnetic moments under pressure", "method": {"name": "r²SCAN, from cells of slightly less and more volume with the shape and atoms relaxed, at 0 K", "program": "dft", "known_error": "In our tests of r²SCAN on three strongly magnetic metals, the net moment's fall with pressure was within 12% of the measured one in two of them, but three times too small in YFe₂, and in 29 crystals whose d ln m/d ln V was 1 or more, another meta-GGA found no magnetic order in half, and typically differed by a factor of two in the rest."}, "caution": "The crystal's structure or ground state is in some doubt; see the notes after the results.", "values": {"log_moment_slope_with_log_volume": 0.79, "hydrostatic_bulk_modulus_GPa": 23.7}, "structure": {"cell": {"a": 4.419, "b": 4.926, "c": 12.806}, "sites": [["Ba", "1a", 0, 0, 0], ["Ba", "1b", 0, 0.5, 0.4952], ["Ba", "1c", 0.5, 0, 0.2687], ["Ba", "1d", 0.5, 0.5, 0.7861], ["Ga", "1a", 0, 0, 0.6962], ["Ga", "1b", 0, 0.5, 0.1925], ["Ga", "1c", 0.5, 0, 0.5844], ["Si", "1d", 0.5, 0.5, 0.0766]], "relaxed_in": "r²SCAN", "starting_structure": "a calculated one from the Alexandria database"}, "ground_state": {"method": "r²SCAN", "program": "dft", "energy_above_hull_meV_per_atom": 35, "magnetic_order": "antiferromagnetic"}, "notes_on_the_results": {"notes": ["With 2% less and more volume (steps of 0.02 in ln V), and the shape and atoms relaxed, in the same magnetic order, the pressure changes by +0.50 and −0.45 GPa, which is a bulk modulus of 23.7 GPa. Each 1% of volume changes a by 0.24%, b by 0.13% and c by 0.63%.", "The integral of the spin density's size, which is 0.21 μB per atom, changes by −1.73% when squeezed and by +1.42% when stretched, so d ln m/d ln V is 0.79.", "The remaining notes are on the crystal's structure and ground state.", "Only some starts reach its moments, and DFT often gives such a metal moments that the real one lacks, so this one's may not be real."]}, "run_times": {"this_property": ["r²SCAN relaxation in a fixed cell, 7 runs (16 atoms, 162 k-points, spin-polarised): from 72 s (1 step) to 3.4 min (4 steps) on 16 vCPUs, summing to 15 min."]}}